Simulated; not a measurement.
{"subject": "A step of wet etching: the Ge–Si bond of Ge(SiH₃)₂(OH)–SiH₃, attacked in water by water, helped by NH₃, with 3 further water molecules", "context": "The cluster is a free molecule that stands for one site of SiGe, with no lattice to hold it. The etchant is met in ammonia and the SC-1 clean. Clusters and etchants are crossed systematically, so this needn't be a workable etch, and one step's rate isn't a film's etch rate.", "cluster_smiles": "[OH][Ge:1]([SiH3])([SiH3])[SiH3:2]", "etchant_smiles": "[OH2:3].N", "numbered_atoms": "1 is the centre, 2 leaves it, and 3 or an atom like it attacks. Protons on N, O, S and halogens are free to move, so the names are of the starting forms.", "total_charge": 0, "method": {"search": "A learned potential (OrbMol-v2), with a correction for the solvent that we fitted to DFT, searched at random for the complexes, intermediates and saddles, with protons passing directly or by way of the other molecules. It kept only paths on which the named etchant breaks the named bond, though a water may bind the centre too, and which leave the cluster's other bonds whole. So an attack by another of the molecules, on another bond or on a capping group may be faster. Most of that search ran on a quicker network that we taught to copy the potential, which then refined the lowest. All structures are closed shells, so no path by way of radicals, or of the solid's own electrons and holes, was searched.", "structures_and_vibrations": "B3LYP-D4 in PySCF, in a C-PCM continuum of water with SMD's radii (but at least 2 Å for metals), then converged the lowest candidates, followed each saddle downhill to both its ends by relaxations in short steps, and gave the vibrations, by differences of its forces. Its basis is def2-SVP on H to F, and def2-TZVP on heavier atoms without the main groups' f functions, with diffuse functions on N, chalcogens and halogens. Every structure, vibration and energy here is from DFT or beyond. ", "energies": "Final energies are single points by PySCF, in the def2-TZVPD basis with density fitting, in SMD's continuum of water at 25 °C, with SMD18's radii for Br and I and at least 2 Å for each metal. Elements past Kr have def2's scalar-relativistic core potentials, and there is no other relativity, no spin–orbit coupling and no counterpoise correction. The second continuum is C-PCM, with 1.2 times the van der Waals radii (1.32 Å for H, and at least 2.4 Å for metals) and no surface tensions. The values in a vacuum are on the same structures. There most ions with two or more negative charges don't bind their last electrons, which only the basis holds in. CCSD(T) is a composite estimate of its basis limit in a vacuum, with ωB97M-V's solvation energy added: Hartree–Fock in quadruple zeta, MP2's correlation extrapolated from triple and quadruple zeta (both by PySCF), and Psi4's DLPNO-CCSD(T) less its local MP2 in triple zeta, with its normal cut-offs, but for a tight one on pairs and looser ones on triples. The bases are jun-cc-pV(n+d)Z for H, B to F and Al to Cl, cc-pwCVnZ for the d block, and aug-cc-pwCVnZ less its highest diffuse shell for the heavier p block, with core potentials from Cu on. The d block's outer cores and the heavier p block's d shells are correlated, and other cores are frozen. On 14 small reactions of ours, the local approximation was 0.014 eV (0.6% of their mean size) from canonical CCSD(T) on average, and at most 0.04 eV (3%), and bound every complex a little too weakly.", "charges_and_bond_orders": "Charges, Wiberg's bond orders (both in intrinsic atomic orbitals) and frontier levels are ωB97M-V's in SMD. Atoms are numbered by their lines in that point's own structure, and angles are in degrees.", "free_energies": "A free energy adds to each method's energy the zero-point and thermal terms of a rigid rotor and harmonic oscillator, with Grimme's free-rotor entropy for soft modes, at 1 mol/L. Each state is the lowest arrangement that was found for it, with no symmetry number or entropy of conformers, so values are for one bond. Changes of conformer and of hydrogen bonds, the moves of protons away from an intermediate's centre or within the reactants' and products' complexes, and a metal's uptake of water are all taken to be fast.", "barriers_and_rates": "The barrier is the largest rise in free energy along the path, from the separate reactants, their complex, or any intermediate that is reached before that rise's top. B3LYP-D4, with estimated thermal terms, judges which minima off the path are so reached. But where such a minimum seemed deep enough to raise the barrier, and its way in lay within about 30 kJ/mol of that top, ωB97M-V at 25 °C settles it for all methods. Every method's barrier is along the path that is lowest by ωB97M-V, which needn't be its own lowest. Rates are Eyring's, with no tunnelling or recrossing. The continuum is that of pure water at 25 °C at every temperature, which is a rough stand-in for a hot or concentrated bath, and its own entropy is counted in the energy. Bringing molecules together costs a gas's entropy here, so a barrier from the separate reactants probably grows too fast with temperature, by roughly 15 kJ/mol in 100 K, and these rates give no reliable activation energy."}, "known_errors": "These calculations missed their check against measurements, in every method. On 31 measured rates of molecules in water, ωB97M-V's barriers are 13 kJ/mol (17%) off on average, which is over a hundredfold in rate. It orders 49 of 53 clearly different pairs of molecules' rates rightly, but its differences are about as far off as the measured ones are large. Against 19 etch rates of Si, Ge and their compounds, each taken as one site's barrier, it's 27 kJ/mol (30%) off, and orders only 16 of 21 clear pairs rightly, so it doesn't predict selectivities. Its 22 activation energies are 30 kJ/mol (51%) too low on average. No molecule tested an oxidation, fluoride's attack on Si, or any bond of Si or Ge but Si–O, and nothing tested HfO₂, ZrO₂, a low-k film or any III–V compound but AlN. For bonds of Ge, ωB97M-V rightly makes SiGe slower than Si in TMAH, but with a barrier 40 kJ/mol (46%) too high. That of Ge in H₂O₂ is 57 (83%) too high, which wrongly makes it slower than Si there, though it really etches far faster. Water's own path also runs in such a bath, so a barrier above water's doesn't mean that this etchant slows the step. In our own tests, three new searches in place of the one, with an earlier and less thorough way of following them up, moved 102 barriers by 4 kJ/mol (6%) on average, 13 of them by over 10, and by at most 26. Converging and vibrating the structures again in a triple-zeta basis on every atom moved 21 smaller cases' barriers by 1.2 kJ/mol (1.4%) on average, and by at most 4. The forces leave out the grid's response. Adding it, on a finer grid, moved 34 structures' free energies by 0.3 kJ/mol on average (0.4% of a typical barrier), and by at most 3.", "separate_reactants": {"about": "The zero of every level is the cluster alone at 1 mol/L, and the etchant together with its waters at 1 mol/L, each in the continuum.", "cluster": {"centre": "Ge2", "centre's_charge": 0.33, "centre's_neighbours": [{"atoms": "Ge2–Si5", "group": "SiH₃, which leaves", "length_ang": 2.404, "bond_order": 0.96, "charge": 0.42}, {"atoms": "Ge2–O1", "group": "OH", "length_ang": 1.852, "bond_order": 0.73, "charge": -0.89, "hydrogen_bonds_accepted": 0, "angle_from_the_leaving_atom": 107}, {"atoms": "Ge2–Si3", "group": "SiH₃", "length_ang": 2.396, "bond_order": 0.97, "charge": 0.44, "angle_from_the_leaving_atom": 113}, {"atoms": "Ge2–Si4", "group": "SiH₃", "length_ang": 2.404, "bond_order": 0.96, "charge": 0.42, "angle_from_the_leaving_atom": 113}], "highest_filled_eV": -9.252, "lowest_empty_eV": 0.746}, "etchant_with_its_waters": {"molecules": "NH₃ + 4 H₂O", "highest_filled_eV": -10.638, "imaginary_modes_counted_as_real_per_cm": ["34i"]}}, "mechanism": "associative: the centre takes a new group, and the bond breaks afterwards", "lowest_path_found": [{"point": "the reactants' complex", "molecules": "GeSi₃H₁₀O + NH₃ + 4 H₂O", "free_energy_at_25_C_kJ_per_mol": {"ωB97M-V": 17.5, "PBE0-D3(BJ)": 11.6, "r²SCAN-D4": 13.1, "LC-ωPBE-D3(BJ)": 14.4, "ωB97M-V in C-PCM": 19.7}, "energy_without_thermal_terms_by_ωB97M-V_kJ_per_mol": -38.3, "centre": "Ge2", "centre's_charge": 0.3, "centre's_neighbours": [{"atoms": "Ge2–Si5", "group": "SiH₃, which leaves", "length_ang": 2.397, "bond_order": 0.97, "charge": 0.44}, {"atoms": "Ge2–O1", "group": "OH", "length_ang": 1.849, "bond_order": 0.72, "charge": -0.82, "hydrogen_bonds_accepted": 2, "angle_from_the_leaving_atom": 104}, {"atoms": "Ge2–Si3", "group": "SiH₃", "length_ang": 2.402, "bond_order": 0.96, "charge": 0.43, "angle_from_the_leaving_atom": 113}, {"atoms": "Ge2–Si4", "group": "SiH₃", "length_ang": 2.402, "bond_order": 0.96, "charge": 0.43, "angle_from_the_leaving_atom": 113}], "imaginary_modes_counted_as_real_per_cm": ["3i"]}, {"point": "saddle 1", "what": "Between the two ends of its descents, Ge2–O8 forms and H27 moves from O8 to N7.", "unstable_mode_per_cm": "489i", "that_mode_mostly_changes": ["O8–H27", "N7–H27"], "free_energy_at_25_C_kJ_per_mol": {"ωB97M-V": 44.0, "PBE0-D3(BJ)": 41.9, "r²SCAN-D4": 36.1, "LC-ωPBE-D3(BJ)": 40.5, "ωB97M-V in C-PCM": 47.2}, "energy_without_thermal_terms_by_ωB97M-V_kJ_per_mol": -9.2, "note": "By ωB97M-V, with the thermal terms, it lies under a neighbouring minimum, and so is no barrier from that side.", "centre": "Ge2", "centre's_charge": 0.32, "centre's_neighbours": [{"atoms": "Ge2–Si5", "group": "SiH₃, which leaves", "length_ang": 2.396, "bond_order": 0.96, "charge": 0.43}, {"atoms": "Ge2–O1", "group": "OH", "length_ang": 1.913, "bond_order": 0.61, "charge": -0.88, "hydrogen_bonds_accepted": 1, "angle_from_the_leaving_atom": 103}, {"atoms": "Ge2–Si3", "group": "SiH₃", "length_ang": 2.389, "bond_order": 0.97, "charge": 0.44, "angle_from_the_leaving_atom": 115}, {"atoms": "Ge2–Si4", "group": "SiH₃", "length_ang": 2.384, "bond_order": 0.98, "charge": 0.45, "angle_from_the_leaving_atom": 116}, {"atoms": "Ge2–O8", "group": "OH", "length_ang": 2.603, "bond_order": 0.14, "charge": -0.85, "hydrogen_bonds_accepted": 2, "angle_from_the_leaving_atom": 79}], "other_changing_bonds": [{"atoms": "N7–H27", "length_ang": 1.201, "bond_order": 0.53}, {"atoms": "O8–H27", "length_ang": 1.318, "bond_order": 0.34}]}, {"point": "intermediate 1", "what": "an adduct", "molecules": "GeSi₃H₁₁O₂⁻ + NH₄⁺ + 3 H₂O", "free_energy_at_25_C_kJ_per_mol": {"ωB97M-V": 49.9, "PBE0-D3(BJ)": 47.9, "r²SCAN-D4": 42.5, "LC-ωPBE-D3(BJ)": 46.5, "ωB97M-V in C-PCM": 53.8}, "energy_without_thermal_terms_by_ωB97M-V_kJ_per_mol": -10.5, "centre": "Ge2", "centre's_charge": 0.32, "centre's_neighbours": [{"atoms": "Ge2–Si5", "group": "SiH₃, which leaves", "length_ang": 2.386, "bond_order": 0.97, "charge": 0.43}, {"atoms": "Ge2–O1", "group": "OH", "length_ang": 1.935, "bond_order": 0.57, "charge": -0.89, "hydrogen_bonds_accepted": 1, "angle_from_the_leaving_atom": 103}, {"atoms": "Ge2–Si3", "group": "SiH₃", "length_ang": 2.385, "bond_order": 0.97, "charge": 0.44, "angle_from_the_leaving_atom": 118}, {"atoms": "Ge2–Si4", "group": "SiH₃", "length_ang": 2.389, "bond_order": 0.97, "charge": 0.44, "angle_from_the_leaving_atom": 116}, {"atoms": "Ge2–O8", "group": "OH", "length_ang": 2.481, "bond_order": 0.18, "charge": -0.88, "hydrogen_bonds_accepted": 2, "angle_from_the_leaving_atom": 78}], "imaginary_modes_counted_as_real_per_cm": ["17i"]}, {"point": "held point 1", "what": "No lower saddle was found for this part, in which Ge2–Si5 breaks. In its place this is the structure relaxed with Ge2–Si5 held apart, from which DFT falls to the bonded side when it's let go.", "force_left_on_that_bond_eV_per_ang": 0.04, "free_energy_at_25_C_kJ_per_mol": {"ωB97M-V": 120.2, "PBE0-D3(BJ)": 116.8, "r²SCAN-D4": 114.3, "LC-ωPBE-D3(BJ)": 129.4, "ωB97M-V in C-PCM": 121.8}, "energy_without_thermal_terms_by_ωB97M-V_kJ_per_mol": 58.5, "centre": "Ge2", "centre's_charge": 0.81, "centre's_neighbours": [{"atoms": "Ge2–Si5", "group": "SiH₃, which leaves", "length_ang": 3.909, "bond_order": 0.04, "charge": -0.29}, {"atoms": "Ge2–O1", "group": "OH", "length_ang": 1.852, "bond_order": 0.67, "charge": -0.83, "hydrogen_bonds_accepted": 2, "angle_from_the_leaving_atom": 58}, {"atoms": "Ge2–Si3", "group": "SiH₃", "length_ang": 2.407, "bond_order": 0.94, "charge": 0.41, "angle_from_the_leaving_atom": 87}, {"atoms": "Ge2–Si4", "group": "SiH₃", "length_ang": 2.401, "bond_order": 0.95, "charge": 0.42, "angle_from_the_leaving_atom": 75}, {"atoms": "Ge2–O8", "group": "OH", "length_ang": 1.821, "bond_order": 0.77, "charge": -0.84, "hydrogen_bonds_accepted": 1, "angle_from_the_leaving_atom": 157}], "other_imaginary_modes_counted_as_real_per_cm": ["81i"]}, {"point": "intermediate 2", "what": "an intermediate with the bond broken and a new group on the centre", "molecules": "GeSi₂H₈O₂ + SiH₃⁻ + NH₄⁺ + 3 H₂O", "free_energy_at_25_C_kJ_per_mol": {"ωB97M-V": 119.9, "PBE0-D3(BJ)": 114.9, "r²SCAN-D4": 112.9, "LC-ωPBE-D3(BJ)": 130.0, "ωB97M-V in C-PCM": 125.4}, "energy_without_thermal_terms_by_ωB97M-V_kJ_per_mol": 54.7, "centre": "Ge2", "centre's_charge": 0.83, "centre's_neighbours": [{"atoms": "Ge2–Si5", "group": "SiH₃, which leaves", "length_ang": 4.255, "bond_order": 0, "charge": -0.28}, {"atoms": "Ge2–O1", "group": "OH", "length_ang": 1.816, "bond_order": 0.78, "charge": -0.84, "hydrogen_bonds_accepted": 1, "angle_from_the_leaving_atom": 48}, {"atoms": "Ge2–Si3", "group": "SiH₃", "length_ang": 2.412, "bond_order": 0.94, "charge": 0.42, "angle_from_the_leaving_atom": 65}, {"atoms": "Ge2–Si4", "group": "SiH₃", "length_ang": 2.402, "bond_order": 0.95, "charge": 0.43, "angle_from_the_leaving_atom": 146}, {"atoms": "Ge2–O8", "group": "OH", "length_ang": 1.861, "bond_order": 0.66, "charge": -0.81, "hydrogen_bonds_accepted": 2, "angle_from_the_leaving_atom": 99}]}, {"point": "saddle 2", "what": "Between the two ends of its descents, H11 moves from O1 to Si5.", "unstable_mode_per_cm": "1127i", "that_mode_mostly_changes": ["O1–H11", "Si5–H11"], "free_energy_at_25_C_kJ_per_mol": {"ωB97M-V": 126.1, "PBE0-D3(BJ)": 117.2, "r²SCAN-D4": 104.2, "LC-ωPBE-D3(BJ)": 130.3, "ωB97M-V in C-PCM": 130.1}, "energy_without_thermal_terms_by_ωB97M-V_kJ_per_mol": 73.9, "centre": "Ge2", "centre's_charge": 0.81, "centre's_neighbours": [{"atoms": "Ge2–Si5", "group": "SiH₃, which leaves", "length_ang": 4.141, "bond_order": 0, "charge": -0.02}, {"atoms": "Ge2–O1", "group": "OH", "length_ang": 1.802, "bond_order": 0.8, "charge": -0.89, "hydrogen_bonds_accepted": 2, "angle_from_the_leaving_atom": 43}, {"atoms": "Ge2–Si3", "group": "SiH₃", "length_ang": 2.408, "bond_order": 0.94, "charge": 0.39, "angle_from_the_leaving_atom": 67}, {"atoms": "Ge2–Si4", "group": "SiH₃", "length_ang": 2.401, "bond_order": 0.95, "charge": 0.41, "angle_from_the_leaving_atom": 127}, {"atoms": "Ge2–O8", "group": "OH", "length_ang": 1.845, "bond_order": 0.72, "charge": -0.86, "hydrogen_bonds_accepted": 1, "angle_from_the_leaving_atom": 126}], "other_changing_bonds": [{"atoms": "O1–H11", "length_ang": 1.229, "bond_order": 0.4}, {"atoms": "Si5–H11", "length_ang": 1.85, "bond_order": 0.54}]}, {"point": "the products' complex", "molecules": "GeSi₂H₈O₂ + SiH₄ + NH₃ + 3 H₂O", "free_energy_at_25_C_kJ_per_mol": {"ωB97M-V": 3.6, "PBE0-D3(BJ)": 17.6, "r²SCAN-D4": 6.7, "LC-ωPBE-D3(BJ)": 9.4, "ωB97M-V in C-PCM": 2.8}, "energy_without_thermal_terms_by_ωB97M-V_kJ_per_mol": -43.8, "centre": "Ge2", "centre's_charge": 0.81, "centre's_neighbours": [{"atoms": "Ge2–Si5", "group": "SiH₄, which leaves", "length_ang": 4.055, "bond_order": 0, "charge": 0.58}, {"atoms": "Ge2–O1", "group": "OH", "length_ang": 1.831, "bond_order": 0.74, "charge": -0.86, "hydrogen_bonds_accepted": 1}, {"atoms": "Ge2–Si3", "group": "SiH₃", "length_ang": 2.402, "bond_order": 0.95, "charge": 0.42}, {"atoms": "Ge2–Si4", "group": "SiH₃", "length_ang": 2.411, "bond_order": 0.94, "charge": 0.41}, {"atoms": "Ge2–O8", "group": "OH", "length_ang": 1.819, "bond_order": 0.76, "charge": -0.85, "hydrogen_bonds_accepted": 1}]}], "barrier": {"at_25_C_kJ_per_mol": {"ωB97M-V": 126.1, "PBE0-D3(BJ)": 117.2, "r²SCAN-D4": 114.3, "LC-ωPBE-D3(BJ)": 130.3, "ωB97M-V in C-PCM": 130.1}, "range_over_the_methods_kJ_per_mol": 16.0, "that_range_as_percent_of_ωB97M-V's_barrier": 13, "by_ωB97M-V_it_runs": "from the separate reactants to saddle 2", "its_parts_by_ωB97M-V_kJ_per_mol": {"energy_in_a_vacuum": 94.6, "the_continuum": -20.7, "zero_point_energy": -4.4, "thermal_enthalpy": -1.9, "minus_T_times_entropy": 58.5}, "the_same_rise_by_the_structures'_B3LYP-D4_kJ_per_mol": 123.4}, "rates": [{"celsius": 25, "barrier_by_ωB97M-V_kJ_per_mol": 126.1, "log10_of_the_rate_per_second_with_1_mol_per_L_of_etchant": {"ωB97M-V": -9.3, "PBE0-D3(BJ)": -7.7, "r²SCAN-D4": -7.2, "LC-ωPBE-D3(BJ)": -10.0, "ωB97M-V in C-PCM": -10.0}, "log10_of_the_dilute_rate_constant_from_the_separate_reactants_by_ωB97M-V_L_per_mol_s": -9.3}, {"celsius": 80, "barrier_by_ωB97M-V_kJ_per_mol": 137.2, "log10_of_the_rate_per_second_with_1_mol_per_L_of_etchant": {"ωB97M-V": -7.4, "PBE0-D3(BJ)": -6.1, "r²SCAN-D4": -5.6, "LC-ωPBE-D3(BJ)": -8.0, "ωB97M-V in C-PCM": -8.0}}], "another_path": {"mechanism": "direct: no adduct of the new group was found to lie on the path", "points": ["the reactants' complex", {"point": "held point 2", "what": "No lower saddle was found for this part, in which Ge2–O8 forms, Ge2–Si5 breaks and H24 moves from O8 to N7. In its place this is the structure relaxed with Ge2–Si5 held apart, from which DFT falls to the bonded side when it's let go.", "force_left_on_that_bond_eV_per_ang": 0.06, "free_energy_at_25_C_kJ_per_mol": {"ωB97M-V": 122.2, "PBE0-D3(BJ)": 119.1, "r²SCAN-D4": 116.3, "LC-ωPBE-D3(BJ)": 132.0, "ωB97M-V in C-PCM": 123.3}, "energy_without_thermal_terms_by_ωB97M-V_kJ_per_mol": 59.7, "centre": "Ge2", "centre's_charge": 0.81, "centre's_neighbours": [{"atoms": "Ge2–Si5", "group": "SiH₃, which leaves", "length_ang": 3.908, "bond_order": 0.04, "charge": -0.3}, {"atoms": "Ge2–O1", "group": "OH", "length_ang": 1.851, "bond_order": 0.67, "charge": -0.82, "hydrogen_bonds_accepted": 2, "angle_from_the_leaving_atom": 58}, {"atoms": "Ge2–Si3", "group": "SiH₃", "length_ang": 2.408, "bond_order": 0.94, "charge": 0.41, "angle_from_the_leaving_atom": 82}, {"atoms": "Ge2–Si4", "group": "SiH₃", "length_ang": 2.401, "bond_order": 0.95, "charge": 0.42, "angle_from_the_leaving_atom": 79}, {"atoms": "Ge2–O8", "group": "OH", "length_ang": 1.823, "bond_order": 0.77, "charge": -0.85, "hydrogen_bonds_accepted": 1, "angle_from_the_leaving_atom": 159}], "other_imaginary_modes_counted_as_real_per_cm": ["54i"]}, "intermediate 2", "saddle 2", "the products' complex"], "barrier_at_25_C_kJ_per_mol": {"ωB97M-V": 126.1, "PBE0-D3(BJ)": 119.1, "r²SCAN-D4": 116.3, "LC-ωPBE-D3(BJ)": 132.0, "ωB97M-V in C-PCM": 130.1}}, "net_reaction": {"about": "That bond's reaction with the neutral reagent, between separate molecules in the continuum with no explicit water, each at 1 mol/L but for water, which is pure. Against eight measured equilibria, ωB97M-V's net reactions are 28 kJ/mol (109%) too favourable for the four in which HF replaces a borate's OH, and 6 (47%) off on average for the rest.", "smiles": "O + [OH][Ge]([SiH3])([SiH3])[SiH3] >> [OH][Ge]([OH])([SiH3])[SiH3] + [SiH4]", "free_energy_at_25_C_kJ_per_mol": {"ωB97M-V": -26.0, "PBE0-D3(BJ)": -9.1, "r²SCAN-D4": -21.6, "LC-ωPBE-D3(BJ)": -15.9, "CCSD(T)": -18.8, "ωB97M-V in C-PCM": -27.4}, "energy_without_thermal_terms_by_ωB97M-V_kJ_per_mol": -8.1}, "other_saddles_or_held_points": {"about": "These are the structures' own B3LYP-D4 energies, with no thermal terms, above the reactants' complex. None is on the paths above.", "list": [{"between": ["the reactants' complex", "an adduct"], "is_a_saddle": true, "energy_kJ_per_mol": 60.1, "changing_bonds_ang": ["Ge–N 2.87"]}]}, "starts_in_the_search": 9865, "series": ["Ge–SiH₃, with OH or SiH₃ on the centre, in which what changes is the number of SiH₃ groups on the centre", "Ge(OH)–SiH₃, with SiH₃ or GeH₃ on the centre, in which what changes is the number of GeH₃ groups on the centre", "M(OH) with three M′H₃ groups, one of which leaves, in which what changes is the elements M and M′", "Ge(SiH₃)₂(OH)–SiH₃ with each etchant"], "structures_ang": {"the separate cluster": ["O 1.787 0.954 -0.810", "Ge 0.280 0.121 -0.129", "Si 0.754 -2.191 -0.544", "Si 0.159 0.656 2.212", "Si -1.613 0.937 -1.366", "H 1.730 1.917 -0.717", "H 2.006 -2.586 0.151", "H -0.370 -3.017 -0.034", "H 0.911 -2.425 -2.002", "H 1.381 0.179 2.909", "H 0.044 2.127 2.390", "H -1.032 0.000 2.812", "H -1.741 2.407 -1.185", "H -2.851 0.278 -0.875", "H -1.443 0.642 -2.812"], "the reactants' complex": ["O 0.152 0.749 0.342", "Ge -0.774 0.251 -1.179", "Si 0.076 1.624 -2.958", "Si -3.092 0.649 -0.689", "Si -0.267 -2.077 -1.445", "O 0.623 -3.004 2.335", "N -0.082 3.411 0.721", "O 3.039 -2.455 1.166", "O 2.849 0.170 0.181", "O -0.666 -0.614 2.505", "H 0.067 1.751 0.506", "H -0.592 1.265 -4.236", "H 1.541 1.422 -3.099", "H -0.187 3.055 -2.658", "H -3.324 2.099 -0.464", "H -3.469 -0.095 0.542", "H -3.945 0.190 -1.815", "H 1.202 -2.289 -1.461", "H -0.843 -2.539 -2.734", "H -0.864 -2.868 -0.339", "H 0.115 -2.153 2.388", "H 0.110 -3.563 1.732", "H 0.703 3.919 0.308", "H -0.931 3.769 0.276", "H -0.127 3.687 1.705", "H 2.175 -2.668 1.603", "H 3.701 -2.539 1.868", "H 1.888 0.381 0.243", "H 2.925 -0.744 0.534", "H -0.377 -0.084 1.712", "H -1.627 -0.699 2.410"], "saddle 1": ["O -1.473 -2.107 -2.249", "Ge -1.017 -0.956 -0.791", "Si -3.078 0.096 -0.194", "Si -0.178 -2.588 0.730", "Si 0.620 0.507 -1.751", "O 2.250 3.352 0.959", "N 2.070 0.542 1.899", "O -0.371 0.468 1.291", "O 0.820 -3.344 -3.019", "O -0.480 3.077 1.021", "H -1.866 -1.613 -2.985", "H -4.187 -0.373 -1.072", "H -2.972 1.570 -0.341", "H -3.442 -0.218 1.212", "H -0.916 -2.528 2.019", "H 1.264 -2.352 1.000", "H -0.324 -3.963 0.179", "H 0.176 1.923 -1.685", "H 0.831 0.155 -3.181", "H 1.924 0.389 -1.050", "H 2.497 4.050 1.584", "H 1.258 3.339 0.969", "H 2.251 0.382 2.893", "H 2.621 -0.131 1.359", "H 2.372 1.498 1.652", "H -0.889 0.192 2.061", "H 0.900 0.455 1.642", "H 0.767 -4.236 -2.648", "H -0.042 -2.919 -2.772", "H -0.508 2.070 1.110", "H -0.878 3.264 0.158"], "intermediate 1": ["O 1.350 0.068 3.022", "Ge 0.157 -0.079 1.505", "Si -1.225 -1.930 2.102", "Si 1.834 -0.524 -0.136", "Si -0.858 2.079 1.433", "O 2.967 2.196 2.606", "N -0.724 1.238 -2.522", "O -1.298 -0.271 -0.495", "O -1.068 -2.377 -2.003", "O 0.242 -1.066 -4.008", "H 0.852 0.190 3.844", "H -0.968 -3.076 1.191", "H -2.663 -1.566 2.007", "H -0.960 -2.388 3.495", "H 1.630 -1.861 -0.749", "H 3.187 -0.500 0.480", "H 1.804 0.495 -1.218", "H -0.452 2.801 0.198", "H -2.341 1.967 1.443", "H -0.457 2.917 2.599", "H 2.369 1.425 2.799", "H 2.419 2.977 2.773", "H -0.030 1.953 -2.287", "H -1.541 1.694 -2.936", "H -0.316 0.570 -3.205", "H -1.010 0.652 -1.619", "H -2.227 -0.165 -0.242", "H -0.527 -3.023 -1.526", "H -1.172 -1.592 -1.363", "H 1.197 -1.181 -3.892", "H -0.171 -1.621 -3.296"], "held point 1": ["O -0.411 0.823 0.037", "Ge 0.362 -0.756 -0.544", "Si -0.559 -1.244 -2.714", "Si 2.724 -0.601 -0.137", "Si 1.426 2.722 -1.975", "O -2.976 -2.073 0.336", "N 0.136 1.248 2.729", "O -0.275 -1.940 0.685", "O 0.547 -1.484 3.222", "O -3.118 0.639 -0.005", "H 0.032 1.542 -0.518", "H -1.907 -0.631 -2.814", "H 0.328 -0.680 -3.761", "H -0.664 -2.715 -2.892", "H 3.413 -0.110 -1.354", "H 3.255 -1.941 0.225", "H 2.944 0.339 0.990", "H 2.758 3.264 -1.462", "H 0.905 4.025 -2.575", "H 1.957 2.114 -3.269", "H -3.199 -2.521 -0.495", "H -3.118 -1.108 0.157", "H 0.951 1.854 2.865", "H 0.353 0.276 3.057", "H -0.097 1.187 1.703", "H -1.255 -2.063 0.592", "H -0.659 1.629 3.252", "H 1.471 -1.771 3.277", "H 0.255 -1.722 2.302", "H -3.441 0.910 -0.878", "H -2.138 0.789 -0.035"], "intermediate 2": ["O 0.543 0.575 0.948", "Ge 1.213 0.779 -0.727", "Si 0.430 2.839 -1.707", "Si 3.530 0.179 -0.532", "Si -2.160 2.506 1.209", "O 1.180 -3.118 -0.802", "N 0.170 -2.116 1.675", "O 0.357 -0.624 -1.599", "O -2.595 -2.451 1.105", "O -2.287 -0.415 -0.689", "H -0.339 1.053 1.026", "H -0.922 2.632 -2.277", "H 0.411 3.899 -0.671", "H 1.370 3.225 -2.791", "H 4.086 -0.055 -1.888", "H 3.628 -1.062 0.276", "H 4.271 1.278 0.133", "H -3.334 2.309 2.161", "H -2.870 3.371 0.176", "H -1.463 3.625 1.969", "H 2.143 -3.169 -0.901", "H 0.930 -2.238 -1.176", "H 0.542 -2.408 2.583", "H 0.640 -2.631 0.902", "H 0.332 -1.094 1.518", "H 0.395 -0.540 -2.566", "H -0.856 -2.302 1.622", "H -3.236 -2.166 1.775", "H -2.557 -1.706 0.450", "H -1.394 -0.562 -1.077", "H -2.158 0.387 -0.128"], "saddle 2": ["O 0.196 0.788 0.508", "Ge 1.060 -0.400 -0.536", "Si 1.188 0.450 -2.785", "Si 3.021 -1.170 0.615", "Si -0.246 3.518 -0.845", "O 0.058 0.085 3.073", "N -0.880 -2.361 2.036", "O 0.002 -1.911 -0.567", "O -2.473 0.310 0.554", "O -2.416 -1.215 -1.703", "H 0.040 1.881 -0.031", "H -0.181 0.659 -3.321", "H 1.939 1.729 -2.815", "H 1.892 -0.546 -3.636", "H 3.799 -2.107 -0.236", "H 2.606 -1.869 1.859", "H 3.873 -0.005 0.966", "H -1.140 4.496 -0.113", "H -0.894 3.507 -2.213", "H 0.967 4.383 -1.111", "H 0.952 0.050 3.444", "H 0.172 0.427 2.139", "H -0.572 -2.279 1.031", "H -0.538 -1.512 2.548", "H -0.489 -3.208 2.458", "H -0.839 -1.741 -1.059", "H -1.903 -2.403 2.082", "H -2.896 1.180 0.503", "H -1.495 0.501 0.566", "H -2.546 -0.594 -0.941", "H -2.259 -0.643 -2.470"], "the products' complex": ["O 1.099 1.300 1.396", "Ge 0.948 -0.178 0.325", "Si 1.329 -2.158 1.630", "Si 2.297 0.380 -1.594", "Si -0.623 -2.590 -2.531", "O 0.532 3.610 0.022", "N -1.386 1.794 -1.762", "O -0.808 -0.282 -0.139", "O -0.510 0.911 3.590", "O -2.405 -0.286 2.026", "H -1.225 -1.364 -3.103", "H 2.657 -2.067 2.286", "H 1.294 -3.349 0.746", "H 0.269 -2.272 2.662", "H 3.214 -0.744 -1.904", "H 3.091 1.595 -1.286", "H 1.418 0.637 -2.760", "H -0.519 -3.620 -3.597", "H 0.741 -2.299 -2.027", "H -1.464 -3.117 -1.432", "H 0.710 2.804 0.567", "H -0.064 4.147 0.563", "H -0.832 2.561 -1.365", "H 0.568 1.195 2.225", "H -1.094 1.678 -2.735", "H -1.067 0.467 -0.779", "H -2.362 2.098 -1.776", "H -1.856 -0.325 1.195", "H -1.229 0.424 3.112", "H -0.124 0.261 4.197", "H -2.597 -1.210 2.246"], "held point 2": ["O -0.492 0.816 0.172", "Ge 0.678 -0.411 -0.571", "Si 0.552 -0.171 -2.964", "Si 2.758 -0.248 0.618", "Si 1.355 3.434 -0.737", "O -2.450 -2.166 -1.405", "N -0.520 -2.138 2.660", "O -0.086 -1.987 -0.066", "O -2.969 0.468 -0.892", "O -0.783 0.646 2.872", "H -0.081 1.711 -0.048", "H -0.706 0.532 -3.315", "H 1.717 0.610 -3.446", "H 0.564 -1.515 -3.598", "H 2.480 0.211 2.002", "H 3.639 0.726 -0.071", "H 3.424 -1.576 0.658", "H 2.277 3.339 -1.949", "H 2.394 3.964 0.247", "H 0.721 4.778 -1.088", "H -2.344 -2.275 -2.362", "H -2.718 -1.220 -1.278", "H -0.620 -1.123 2.906", "H -0.363 -2.192 1.620", "H -1.369 -2.650 2.919", "H -0.934 -2.139 -0.561", "H 0.281 -2.542 3.157", "H -3.628 0.588 -0.192", "H -2.096 0.669 -0.466", "H -0.656 0.768 1.894", "H -0.025 1.089 3.281"]}, "run_times": ["search by a learned potential (OrbMol-v2) plus a model of solvation (31 atoms): 648 s on 32 vCPUs (Intel Xeon).", "convergence of saddles, with the descents to their ends, by B3LYP-D4 in C-PCM water, in PySCF, 8 runs (31 atoms): 133 to 3,165 s each on 16 vCPUs (AMD EPYC, Intel Xeon).", "relaxation of the lowest candidates by B3LYP-D4 in C-PCM water, in PySCF, 4 runs (31 atoms): 339 to 707 s each on 16 vCPUs (AMD EPYC, Intel Xeon).", "vibrations by B3LYP-D4 in C-PCM water, in PySCF, 8 runs (31 atoms): 635 to 1,050 s each on 32 vCPUs (AMD EPYC, Intel Xeon).", "search by a learned potential (OrbMol-v2) plus a model of solvation, 3 runs (13 to 16 atoms): 30 to 433 s each on 16 vCPUs (AMD EPYC).", "relaxation of the lowest candidates by B3LYP-D4 in C-PCM water, in PySCF, 5 runs (3 to 16 atoms): 15 to 155 s each on 4 vCPUs (AMD EPYC).", "vibrations by B3LYP-D4 in C-PCM water, in PySCF, 2 runs (13 to 15 atoms): 110 to 193 s each on 16 vCPUs (AMD EPYC, Intel Xeon).", "vibrations by B3LYP-D4 in C-PCM water, in PySCF, 3 runs (3 to 16 atoms): 7 to 267 s each on 4 vCPUs (AMD EPYC).", "search by a learned potential (OrbMol-v2) plus a model of solvation, 2 runs (3 to 5 atoms): 10 to 16 s each on 4 vCPUs (AMD EPYC).", "def2-TZVPD single points in PySCF, in four functionals in SMD water, and in ωB97M-V also in C-PCM and a vacuum, 8 runs (31 atoms): 609 to 815 s each on 8 vCPUs (AMD EPYC).", "def2-TZVPD single points in PySCF, in four functionals in SMD water, and in ωB97M-V also in C-PCM and a vacuum, 5 runs (3 to 16 atoms): 18 to 178 s each on 4 vCPUs (AMD EPYC)."]}